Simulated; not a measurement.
{"formula": "AgAu3Zn5", "space_group": "P6_3/mcm", "property": "Mössbauer parameters", "of": {"nucleus": "197Au"}, "method": {"name": "r²SCAN", "program": "dft", "known_error": "Those of linear gold(I) were 11 to 38% too small, and those of square-planar gold(III) up to 1.9 mm/s off, most of all where the measured one is near zero."}, "notes": ["Spin–orbit coupling is left out, which can move the gradients at and beside Au. In our tests it moved some heavy elements' by next to nothing, and Bi's in Bi₂Se₃ by over half.", "The line was fitted to shifts from −1.47 to +2.45 mm/s, so one outside that range may be further off."], "values": {"sites": {"Au": {"isomer_shift_mm_per_s": null, "quadrupole_splitting_mm_per_s": 0.71, "Vzz_1e21_V_per_m2": 6.3, "asymmetry": 0.64, "Vzz_axis": "along c (towards a neighbouring Zn)"}}}, "structure": {"cell": {"a": 7.746, "c": 5.424}, "sites": [["Ag", "2b", 0, 0, 0], ["Au", "6g", 0.3638, 0, 0.25], ["Zn", "4d", "1/3", "2/3", 0], ["Zn", "6g", 0.6937, 0, 0.25]], "relaxed_in": "r²SCAN", "starting_structure": "a calculated one from the Alexandria database"}, "ground_state": {"method": "r²SCAN", "program": "dft", "energy_above_hull_meV_per_atom": 10, "magnetic_order": "none"}, "notes_on_the_results": {"notes": ["The parameters are for atoms at rest. Velocities are for the γ ray of 77.3 keV. The splitting has the sign of eQVzz, for the ground level's tabulated quadrupole moment Q of +547 mb (Stone, IAEA, INDC(NDS)-0833, 2021).", "At Au the isomer shift comes out as +3.33 mm/s.", "At Au, a coarser mesh of k-points changes the quadrupole splitting by 0.09 mm/s.", "By Löwdin's projections in the DFT code, Au's d orbitals hold 9.78 electrons, and dxy + dx²−y² − (dxz + dyz)/2 − dz² is −0.02, with z along the axis of Vzz. These counts move charge from anions to cations, so they compare only between sites with like neighbours, and to about 0.03 electron. A positive imbalance makes Vzz more positive, but uneven p orbitals, which aren't counted, often outweigh it.", "The isomer shift is against a source in Pt, from the density at the nucleus by a straight line that is fitted to the measured shifts of 12 sites. It misses those by nearly a fifth of their range, so the shift isn't given as a value."]}, "run_times": {"this_property": ["r²SCAN single point with electric field gradients (18 atoms, 972 k-points): 1.9 min on 4 vCPUs (Intel Xeon).", "r²SCAN single point with electric field gradients on a coarser k-mesh as a check (18 atoms, 441 k-points): 54 s on 4 vCPUs (Intel Xeon).", "r²SCAN single point (18 atoms, 441 k-points): 17 s on 16 vCPUs (AMD EPYC).", "Together these used 16 vCPU-minutes."]}}